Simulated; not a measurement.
{"material": "amorphous Si₀.₇Ga₀.₃O₁.₈₅ on SiGe", "family": "amorphous insulators on silicon, germanium and other cubic channels", "design": {"channel": "SiGe", "host": "Si", "guest": "Ga", "share": 0.3, "nitrogen": 0}, "what": "one cell of amorphous Si₀.₇Ga₀.₃O₁.₈₅", "formula": "Ga12O74Si28", "method": "Quenched from the melt with the learned potential PET-MAD, which also gave the vibrations, and relaxed with its cell in r²SCAN (our DFT code). The gap with vibrations is from one snapshot, so its difference from the gap at rest is noisy. A gap is at Γ. It passes over one filled level for every 20 anions, and up to as many empty ones that are spread over fewer than ten atoms. The optical permittivity is from r²SCAN in VASP.", "check_against_measurements": {"summary": "This method failed its check, against internal photoemission from one group on 12 channels and photoemission from seven groups on silicon. Between channels, a change in the insulator's conduction edge over the channel's valence edge was 0.68 eV off (root mean square), where 0.5 was allowed and predicting no change gives 0.70. A change of insulator was 0.69 eV off for electrons, against 0.64, and 0.87 for holes, against 0.92. Without silica, both were about twice as far off as predicting no change. Against internal photoemission, the conduction edges of insulators other than silica lay 0.5 eV too low on silicon, on average, and 0.5 eV too high on germanium. Barriers for holes were 0.7 eV too high on average, and Al₂O₃'s and HfO₂'s on silicon 0.9 to 2.3 eV too high. Nine of the alloy channels weren't compared, SiGe among them. The channel's gap, which the barrier for electrons subtracts, is unchecked, as are the density, the permittivity and the bonds.", "properties": {}}, "caveats": ["By our own rule, a cell is partly crystallised if its cations' strongest Bragg peak is over half a perfect crystal's. Glassy ones have 0.15 to 0.4 of it, and some lie between.", "The hybrid's gaps of these glasses can miss those of real films by about 2 eV either way. Silica's is 9.9 eV against a measured 8.9 (Afanas'ev and Stesmans, 2000)."], "quench_ps": 13.8, "partly_crystallised": false, "density_g_cm3": 2.773, "optical_permittivity_zz": 2.323, "gap_ev": {"r2scan": 4.307, "hse06": 5.515, "dielectric_dependent_pbe0": 8.192, "dielectric_dependent_pbe0_with_vibrations": 7.735}, "cations": {"Ga": {"anions_around": 4.083, "median_bond_angstrom": 1.876}, "Si": {"anions_around": 4.0, "median_bond_angstrom": 1.62}}, "largest_force_left_ev_angstrom": 0.013, "structure_from_learned_potential": {"lattice_angstrom": [[11.934, 0.0, 0.0], [0.0, 11.934, 0.0], [0.0, 0.0, 11.934]], "sites_fractional": [["O", 0.9908, 0.4237, 0.4643], ["O", 0.9047, 0.7307, 0.8398], ["O", 0.4158, 0.9017, 0.7277], ["Si", 0.0311, 0.3282, 0.3711], ["O", 0.5056, 0.0986, 0.7565], ["Si", 0.5215, 0.9813, 0.6861], ["Si", 0.3914, 0.168, 0.7814], ["O", 0.441, 0.9344, 0.3052], ["Si", 0.8268, 0.9114, 0.3227], ["O", 0.7188, 0.3838, 0.4976], ["O", 0.6754, 0.4041, 0.921], ["O", 0.9127, 0.2529, 0.6332], ["O", 0.1379, 0.1712, 0.9989], ["O", 0.0749, 0.8612, 0.8544], ["O", 0.9292, 0.24, 0.4003], ["Si", 0.7975, 0.5731, 0.1305], ["Ga", 0.8334, 0.0532, 0.8742], ["Si", 0.446, 0.5965, 0.902], ["O", 0.0841, 0.0258, 0.4714], ["Si", 0.4694, 0.2589, 0.0793], ["O", 0.8159, 0.638, 0.0142], ["Ga", 0.1428, 0.7186, 0.6347], ["Ga", 0.879, 0.0638, 0.1475], ["Si", 0.7895, 0.6838, 0.8913], ["O", 0.4538, 0.7414, 0.484], ["O", 0.2873, 0.3862, 0.2814], ["O", 0.2773, 0.0464, 0.1044], ["O", 0.5473, 0.5307, 0.5321], ["Si", 0.6391, 0.8995, 0.8761], ["O", 0.139, 0.8032, 0.4966], ["O", 0.9409, 0.8631, 0.3774], ["O", 0.1456, 0.2702, 0.4077], ["Ga", 0.6346, 0.0841, 0.0657], ["O", 0.1058, 0.4708, 0.0566], ["O", 0.3575, 0.2677, 0.452], ["O", 0.3447, 0.5791, 0.9949], ["Si", 0.4111, 0.8487, 0.8518], ["O", 0.1725, 0.6954, 0.9854], ["Ga", 0.8514, 0.3203, 0.5162], ["O", 0.325, 0.3966, 0.6405], ["O", 0.2748, 0.1491, 0.2877], ["Ga", 0.4338, 0.8927, 0.4667], ["O", 0.6498, 0.4289, 0.7012], ["O", 0.2124, 0.7154, 0.7662], ["O", 0.6896, 0.4917, 0.1251], ["Si", 0.2767, 0.5204, 0.315], ["Si", 0.485, 0.8703, 0.1864], ["Ga", 0.1662, 0.0466, 0.2216], ["Ga", 0.296, 0.6904, 0.1], ["O", 0.1842, 0.9209, 0.3038], ["O", 0.2897, 0.8642, 0.9099], ["O", 0.3431, 0.1814, 0.6534], ["Si", 0.1774, 0.9297, 0.4406], ["O", 0.4804, 0.2086, 0.206], ["Si", 0.0056, 0.4122, 0.1211], ["Si", 0.27, 0.2713, 0.3521], ["O", 0.5978, 0.6392, 0.3543], ["O", 0.6357, 0.9285, 0.7436], ["O", 0.2558, 0.6007, 0.2103], ["O", 0.5587, 0.5793, 0.9734], ["O", 0.7925, 0.1804, 0.808], ["O", 0.5897, 0.7868, 0.1942], ["O", 0.5124, 0.903, 0.9249], ["O", 0.5426, 0.1819, 0.9961], ["Si", 0.0112, 0.2046, 0.9694], ["Ga", 0.4082, 0.0764, 0.2234], ["O", 0.5055, 0.3888, 0.0708], ["O", 0.8504, 0.3944, 0.7889], ["O", 0.9343, 0.0901, 0.9937], ["O", 0.0416, 0.3654, 0.244], ["O", 0.0171, 0.0915, 0.2318], ["Si", 0.1838, 0.785, 0.879], ["O", 0.7225, 0.8304, 0.3593], ["Ga", 0.1962, 0.5302, 0.9559], ["O", 0.7069, 0.9957, 0.9482], ["Si", 0.6077, 0.4616, 0.023], ["O", 0.3987, 0.2977, 0.823], ["O", 0.0004, 0.237, 0.8388], ["Si", 0.3866, 0.2892, 0.5806], ["O", 0.9969, 0.7951, 0.653], ["O", 0.43, 0.5082, 0.8028], ["O", 0.3825, 0.8081, 0.1263], ["O", 0.9648, 0.3022, 0.0507], ["O", 0.8429, 0.9206, 0.188], ["Si", 0.7292, 0.4521, 0.8059], ["O", 0.3366, 0.2504, 0.0448], ["O", 0.221, 0.4435, 0.836], ["Si", 0.2695, 0.1416, 0.0011], ["O", 0.7459, 0.5859, 0.8109], ["Si", 0.609, 0.4159, 0.5733], ["O", 0.7518, 0.1416, 0.1373], ["O", 0.442, 0.7176, 0.8467], ["O", 0.3146, 0.1048, 0.8774], ["O", 0.8241, 0.0377, 0.3753], ["O", 0.698, 0.7819, 0.8975], ["Si", 0.9612, 0.838, 0.781], ["Si", 0.4945, 0.6198, 0.4416], ["Si", 0.0609, 0.5467, 0.4778], ["Ga", 0.969, 0.0813, 0.39], ["O", 0.5264, 0.9792, 0.553], ["Ga", 0.9804, 0.779, 0.49], ["O", 0.1627, 0.5285, 0.3903], ["O", 0.5203, 0.3127, 0.5776], ["O", 0.9059, 0.4972, 0.1515], ["O", 0.3888, 0.5556, 0.3828], ["O", 0.9636, 0.6352, 0.4509], ["O", 0.297, 0.9504, 0.4959], ["Si", 0.8876, 0.2657, 0.765], ["Si", 0.338, 0.4119, 0.7757], ["O", 0.7757, 0.6631, 0.2284], ["O", 0.1153, 0.5752, 0.5976], ["Si", 0.6718, 0.7275, 0.2859], ["O", 0.5199, 0.9911, 0.1295], ["O", 0.8851, 0.9468, 0.7812]]}, "structure_after_r2scan": {"lattice_angstrom": [[11.989, 0.091, 0.134], [0.091, 11.879, 0.054], [0.134, 0.054, 11.805]], "sites_fractional": [["O", 0.9882, 0.4226, 0.4658], ["O", 0.8982, 0.7298, 0.836], ["O", 0.417, 0.9011, 0.7257], ["Si", 0.0342, 0.3254, 0.3745], ["O", 0.5117, 0.0956, 0.752], ["Si", 0.5243, 0.977, 0.6819], ["Si", 0.3998, 0.1691, 0.7797], ["O", 0.4369, 0.9315, 0.305], ["Si", 0.8227, 0.9105, 0.3213], ["O", 0.723, 0.3897, 0.4914], ["O", 0.6732, 0.4051, 0.9215], ["O", 0.9128, 0.2555, 0.6331], ["O", 0.1391, 0.172, 0.9956], ["O", 0.0701, 0.856, 0.8569], ["O", 0.9323, 0.2375, 0.4017], ["Si", 0.7974, 0.5673, 0.1316], ["Ga", 0.833, 0.0561, 0.8752], ["Si", 0.45, 0.5968, 0.9077], ["O", 0.0775, 0.0206, 0.4715], ["Si", 0.4656, 0.2614, 0.0808], ["O", 0.8151, 0.6257, 0.0094], ["Ga", 0.1424, 0.7156, 0.6331], ["Ga", 0.878, 0.0641, 0.1467], ["Si", 0.7845, 0.6819, 0.8903], ["O", 0.446, 0.7389, 0.4881], ["O", 0.287, 0.387, 0.2799], ["O", 0.2786, 0.0492, 0.104], ["O", 0.5457, 0.5302, 0.5333], ["Si", 0.6372, 0.9001, 0.8758], ["O", 0.1393, 0.7987, 0.4922], ["O", 0.9354, 0.8614, 0.3772], ["O", 0.1489, 0.2731, 0.4165], ["Ga", 0.6326, 0.0864, 0.0647], ["O", 0.1071, 0.4693, 0.0561], ["O", 0.3623, 0.2697, 0.4491], ["O", 0.3474, 0.5756, 0.0008], ["Si", 0.4093, 0.8511, 0.8528], ["O", 0.1764, 0.6948, 0.9852], ["Ga", 0.8533, 0.3245, 0.5156], ["O", 0.3386, 0.4019, 0.6389], ["O", 0.2713, 0.1487, 0.2908], ["Ga", 0.4286, 0.891, 0.4679], ["O", 0.6518, 0.4245, 0.699], ["O", 0.2151, 0.7168, 0.7626], ["O", 0.6917, 0.4845, 0.1298], ["Si", 0.2758, 0.5205, 0.3176], ["Si", 0.4833, 0.8699, 0.1837], ["Ga", 0.1651, 0.0486, 0.2209], ["Ga", 0.2952, 0.6921, 0.1006], ["O", 0.1849, 0.9209, 0.3017], ["O", 0.2848, 0.8681, 0.9068], ["O", 0.3499, 0.1843, 0.6525], ["Si", 0.1755, 0.9277, 0.4397], ["O", 0.4741, 0.2086, 0.2081], ["Si", 0.0081, 0.4098, 0.1234], ["Si", 0.2712, 0.2721, 0.3537], ["O", 0.5923, 0.6409, 0.3524], ["O", 0.6363, 0.9206, 0.7399], ["O", 0.2534, 0.6054, 0.2151], ["O", 0.5603, 0.5823, 0.9817], ["O", 0.7937, 0.187, 0.8127], ["O", 0.5894, 0.7871, 0.1893], ["O", 0.5091, 0.9066, 0.9235], ["O", 0.5402, 0.1849, 0.9956], ["Si", 0.0123, 0.205, 0.9683], ["Ga", 0.4047, 0.0753, 0.2241], ["O", 0.5041, 0.3907, 0.0761], ["O", 0.851, 0.401, 0.7888], ["O", 0.9364, 0.0901, 0.9919], ["O", 0.0475, 0.3608, 0.2453], ["O", 0.015, 0.0901, 0.2303], ["Si", 0.1836, 0.785, 0.8768], ["O", 0.7175, 0.8306, 0.3572], ["Ga", 0.2023, 0.5292, 0.9579], ["O", 0.7029, 0.9986, 0.9438], ["Si", 0.6082, 0.4613, 0.0284], ["O", 0.4107, 0.2985, 0.8207], ["O", 0.0016, 0.2415, 0.8374], ["Si", 0.3949, 0.291, 0.5771], ["O", 0.9982, 0.7965, 0.6525], ["O", 0.4407, 0.5096, 0.8062], ["O", 0.3831, 0.8083, 0.1228], ["O", 0.9657, 0.3014, 0.0532], ["O", 0.8415, 0.9198, 0.1851], ["Si", 0.7265, 0.4541, 0.8042], ["O", 0.3342, 0.2554, 0.0442], ["O", 0.2322, 0.4452, 0.8362], ["Si", 0.271, 0.1454, 0.0001], ["O", 0.7362, 0.5895, 0.8067], ["Si", 0.612, 0.4157, 0.57], ["O", 0.7498, 0.1416, 0.1336], ["O", 0.4404, 0.7191, 0.8532], ["O", 0.3209, 0.1075, 0.8767], ["O", 0.8195, 0.0381, 0.3725], ["O", 0.695, 0.7826, 0.9071], ["Si", 0.9591, 0.8374, 0.7814], ["Si", 0.4901, 0.6184, 0.4427], ["Si", 0.0576, 0.5446, 0.4821], ["Ga", 0.964, 0.0774, 0.3895], ["O", 0.5268, 0.9745, 0.5472], ["Ga", 0.9806, 0.7789, 0.4902], ["O", 0.1619, 0.5256, 0.3954], ["O", 0.5286, 0.3091, 0.5706], ["O", 0.9077, 0.4949, 0.1574], ["O", 0.3868, 0.553, 0.3851], ["O", 0.962, 0.6349, 0.453], ["O", 0.2917, 0.9505, 0.4976], ["Si", 0.8885, 0.2709, 0.7663], ["Si", 0.3504, 0.4147, 0.7755], ["O", 0.7734, 0.662, 0.2258], ["O", 0.1077, 0.5719, 0.6037], ["Si", 0.6688, 0.7282, 0.2835], ["O", 0.5184, 0.9924, 0.1286], ["O", 0.8855, 0.9492, 0.7812]]}, "run_times": ["r²SCAN and HSE06 on the channel's crystal in our DFT code (8 atoms): 40 s on 16 vCPUs (AMD EPYC).", "melt, quench and vibrations of the glass with PET-MAD, 6 runs (114 atoms): 1,283 to 2,801 s each on 4 vCPUs (AMD EPYC, Intel Xeon).", "r²SCAN relaxation of the glass in our DFT code, 6 runs (114 atoms): 145 to 784 s each on 16 vCPUs (AMD EPYC, Intel Xeon).", "levels of the glass in our DFT code, once with HSE06 and twice with dielectric-dependent PBE0, 6 runs (114 atoms): 273 to 791 s each on 16 vCPUs (AMD EPYC, Intel Xeon).", "melt and quench of the insulator on the channel with PET-MAD, 10 runs (238 atoms): 671 to 2,438 s each on 16 vCPUs (AMD EPYC, Intel Xeon).", "r²SCAN relaxation of the stack in our DFT code, 10 runs (238 atoms): 186 to 750 s each on 16 vCPUs (AMD EPYC, Intel Xeon)."]}